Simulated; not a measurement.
{"formula": "CdZn4Se5", "space_group": "R3m", "property": "Raman spectrum", "method": {"name": "harmonic modes at Γ, from force constants, Born charges and Raman tensors by perturbation theory in r²SCAN, with Placzek's formula for a powder's areas at 532 nm and 300 K, off resonance", "program": "The DFT code, with our own scripts for the modes, their symmetries and their areas", "known_error": "In our tests on 40 insulators, half of 110 measured Raman lines were met within 1.4%, and nine in ten within 7%; the line of largest area was the one that is measured strongest in 8 of 10 crystals (whose spectra we took from memory), and no efficiency was set against a measured one."}, "notes": ["Strongest means of largest area. Widths aren't calculated, and a narrow line may stand taller.", "Only a few kinds of bond are examined in naming a mode's motion, so it may also stretch others.", "Polar modes are given at their transverse frequencies, with only the Raman area that is scattered within about 15 cm⁻¹ of those. Their longitudinal and oblique waves scatter at other frequencies, and are left out of the lines, the total and the shares.", "The remaining notes are on the crystal's structure and ground state.", "The gap in r²SCAN is typically 20 to 30% too narrow, by our tests."], "caution": "Some of these results are doubtful; see the notes after them.", "values": {"lines_allowed_by_symmetry": 18, "strongest_line_cm-1": 240, "strongest_line_percent_of_area": 32, "strongest_line_efficiency_1e-9_per_cm_per_sr": 65, "total_efficiency_1e-9_per_cm_per_sr": 200, "lines": [{"frequency_cm-1": 31, "symmetry": "E", "area_percent_of_strongest": null, "kinetic_energy_and_motion": "Se 43%, Cd 37%, Zn 20%"}, {"frequency_cm-1": 36, "symmetry": "E", "area_percent_of_strongest": null, "kinetic_energy_and_motion": "Se 50%, Zn 43%"}, {"frequency_cm-1": 47, "symmetry": "E", "area_percent_of_strongest": null, "kinetic_energy_and_motion": "Se 48%, Zn 47%"}, {"frequency_cm-1": 54, "symmetry": "E", "area_percent_of_strongest": 1, "kinetic_energy_and_motion": "Zn 52%, Se 47%"}, {"frequency_cm-1": 86, "symmetry": "A1", "area_percent_of_strongest": 6, "kinetic_energy_and_motion": "Se 45%, Cd 30%, Zn 26%"}, {"frequency_cm-1": 91, "symmetry": "A1", "area_percent_of_strongest": 47, "kinetic_energy_and_motion": "Se 53%, Zn 47%"}, {"frequency_cm-1": 149, "symmetry": "A1", "area_percent_of_strongest": 37, "kinetic_energy_and_motion": "Zn 40%, Se 34%, Cd 25%"}, {"frequency_cm-1": 156, "symmetry": "A1", "area_percent_of_strongest": 41, "kinetic_energy_and_motion": "Zn 56%, Se 43%"}, {"frequency_cm-1": 184, "symmetry": "E", "area_percent_of_strongest": 11, "kinetic_energy_and_motion": "Se 62%, Cd 36%; stretches Cd–Se"}, {"frequency_cm-1": 192, "symmetry": "E", "area_percent_of_strongest": 10, "kinetic_energy_and_motion": "Zn 52%, Se 48%; stretches Zn–Se"}, {"frequency_cm-1": 194, "symmetry": "A1", "area_percent_of_strongest": 2, "kinetic_energy_and_motion": "Se 60%, Zn 20%, Cd 20%; stretches Cd–Se and Zn–Se"}, {"frequency_cm-1": 195, "symmetry": "E", "area_percent_of_strongest": 6, "kinetic_energy_and_motion": "Zn 53%, Se 47%; stretches Zn–Se"}, {"frequency_cm-1": 196, "symmetry": "E", "area_percent_of_strongest": 1, "kinetic_energy_and_motion": "Se 51%, Zn 49%; stretches Zn–Se"}, {"frequency_cm-1": 197, "symmetry": "E", "area_percent_of_strongest": "<1", "kinetic_energy_and_motion": "Se 52%, Zn 48%; stretches Zn–Se"}, {"frequency_cm-1": 211, "symmetry": "A1", "area_percent_of_strongest": 9, "kinetic_energy_and_motion": "Se 58%, Zn 39%; stretches Zn–Se"}, {"frequency_cm-1": 221, "symmetry": "A1", "area_percent_of_strongest": 27, "kinetic_energy_and_motion": "Se 57%, Zn 42%; stretches Zn–Se"}, {"frequency_cm-1": 235, "symmetry": "A1", "area_percent_of_strongest": 11, "kinetic_energy_and_motion": "Se 50%, Zn 47%; stretches Zn–Se"}, {"frequency_cm-1": 240, "symmetry": "A1", "area_percent_of_strongest": 100, "kinetic_energy_and_motion": "Zn 49%, Se 49%; stretches Zn–Se"}], "optical_modes_by_where_symmetry_allows_them": {"Raman and infrared": "9A1 + 9E"}, "mean_electronic_permittivity": 6.5}, "structure": {"cell": {"a": 4.061, "c": 50.14}, "sites": [["Cd", "3a", 0, 0, 0], ["Zn", "3a", 0, 0, 0.1979], ["Zn", "3a", 0, 0, 0.4018], ["Zn", "3a", 0, 0, 0.5958], ["Zn", "3a", 0, 0, 0.7998], ["Se", "3a", 0, 0, 0.0526], ["Se", "3a", 0, 0, 0.2468], ["Se", "3a", 0, 0, 0.4507], ["Se", "3a", 0, 0, 0.6445], ["Se", "3a", 0, 0, 0.8487]], "relaxed_in": "r²SCAN", "starting_structure": "a calculated one from the Alexandria database"}, "ground_state": {"method": "r²SCAN", "program": "dft", "energy_above_hull_meV_per_atom": 17, "magnetic_order": "none"}, "notes_on_the_results": {"notes": ["Its lines under 50 cm⁻¹ aren't counted among the strongest, in the shares or in the efficiencies. They lie close to the laser's own line, and their areas go nearly as the inverse square of an unsure frequency. As calculated, and in percent of the strongest line above 50 cm⁻¹, those areas are 135 at 31, under 1 at 36 and 42 at 47 cm⁻¹.", "In the vibration at 240 cm⁻¹, with the largest move of an atom taken as 0.1 Å, the first-order changes of length include −0.14 to +0.19 Å for Zn–Se (2.44 to 2.48 Å long, and changing most at 2.44) and −0.05 to +0.01 Å for Cd–Se (2.59 to 2.64 Å long, and changing most at 2.59).", "For the three strongest lines above 50 cm⁻¹, the sites with at least 15% of the kinetic energy are: Zn3 (24%), Se4 (22%) and Se3 (16%) in the A1 line at 240 cm⁻¹; Se3 (19%), Zn2 (19%), Se2 (19%) and Zn3 (15%) in the A1 line at 91 cm⁻¹; Zn1 (23%), Se4 (16%), Zn4 (16%) and Zn3 (15%) in the A1 line at 156 cm⁻¹. An element's sites are numbered in the structure's order.", "With a least direct gap of only 1.40 eV in r²SCAN, the Raman strengths are rough, and in our test a gap of 1.2 eV gave ZnO the wrong strongest line. They grow fast as a gap narrows, so any error in the gap shows in them, and a laser of 2.33 eV that is near the real gap, or above it, gives other strengths, by resonance.", "A separate calculation of its harmonic spectrum, by frozen waves, found no imaginary mode at its own wavevectors.", "The remaining notes are on the crystal's structure and ground state.", "Another structure of this formula, one from the Materials Project in space group I-4m2, lies 8 meV per atom below the crystal."]}, "run_times": {"this_property": ["r²SCAN DFPT Γ-point phonons, permittivity and Born charges with their ground state (10 atoms, 121 k-points, further k-points of its own for the field's response): 79 s on 16 vCPUs (AMD EPYC).", "r²SCAN DFPT Raman tensors and χ⁽²⁾ with their ground state (10 atoms, 49 k-points, 392-point k-mesh for the density and further k-points of its own for the field's response): 7.6 min on 16 vCPUs (AMD EPYC).", "Together these used 2.4 vCPU-hours."]}}